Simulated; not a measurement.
{"formula": "Mg2TiIr2", "space_group": "Cmmm", "property": "relaxed structure and formation energy", "method": {"name": "r²SCAN", "program": "our DFT code", "known_error": "On alloys and other crystals with few anions or none in our tests, it missed measured formation enthalpies by 0.05 eV per atom and volumes by 1.5% on average. Its competing phases and elements may have used any of our builds. Put on one zero, their energies agreed within 0.13 meV per atom in nine of ten, but about one magnetic run in fifty ended in another state."}, "notes": ["A learned potential took the relaxation's first steps, and DFT finished it. No distortion of lower symmetry was looked for, except any that an order of spins or orbitals brings, so the crystal may be unstable against one.", "The values with spin–orbit coupling rest on a further run, with no atom moved. All the others leave it out. In our tests on six compounds, our DFT code and VASP differed by 0.01 eV per atom on average in the coupling's effect on the formation energy.", "The hull is built from a list of measured and predicted phases of these elements, in the same method. Most of those were relaxed by a learned potential and then loosely by DFT, which in a few left the potential's cell as it was.", "In our tests the cohesive energies of 22 transition metals missed by 0.4 eV per atom on average, and a compound carries its elements' errors in proportion.", "The states at the Fermi level are averaged over about 0.1 eV.", "The formation energy is relative to hcp Mg, ω-Ti (lower in r²SCAN than its usual form) and fcc Ir.", "Our list of phases has no other structure of this formula, so none was compared."], "structure": {"cell": {"a": 3.033, "b": 18.791, "c": 3.02}, "sites": [["Mg", "4i", 0, 0.1717, 0], ["Ti", "2a", 0, 0, 0], ["Ir", "4j", 0, 0.4185, 0.5]], "relaxed_in": "r²SCAN", "before_relaxation": {"source": "a calculated one from the Alexandria database", "space_group": "Cmmm", "cell": {"a": 3.051, "b": 18.929, "c": 3.035}, "sites": [["Mg", "4i", 0, 0.1724, 0], ["Ti", "2a", 0, 0, 0], ["Ir", "4j", 0, 0.4184, 0.5]]}}, "values": {"formation_energy_eV_per_atom": -0.642, "energy_above_hull_meV_per_atom": 54, "cohesive_energy_eV_per_atom": 5.11, "band_gap_eV": 0.0, "states_at_fermi_level_per_eV_per_atom": 0.31, "unenhanced_sommerfeld_coefficient_mJ_per_K2_per_mol_of_atoms": 0.72, "density_g_per_cm3": 9.28, "volume_Å3_per_atom": 17.22, "magnetic_order": "none", "formation_energy_with_spin_orbit_eV_per_atom": -0.627, "band_gap_with_spin_orbit_eV": 0.0, "states_at_fermi_level_with_spin_orbit_per_eV_per_atom": 0.31, "dimensions_of_bonding": 3, "is_polar": false, "nearest_neighbours_Å": {"Ti–Ir": 2.63, "Mg–Ir": 2.73}, "neighbours": {"Mg": "4 Ir at 2.73 Å, 6 Mg (2 at 3.02, 2 at 3.03 and 2 at 3.31 Å) and 1 Ti at 3.23 Å", "Ti": "8 Ir at 2.63 Å and 4 Ti (2 at 3.02 and 2 at 3.03 Å)", "Ir": "4 Ti at 2.63 Å, 4 Mg at 2.73 Å and 5 Ir (2 at 3.02, 2 at 3.03 and 1 at 3.06 Å)"}, "lowest_mixture_of_other_formulas": [{"formula": "Mg3TiIr2", "space_group": "Fd-3m", "share_of_atoms": 0.6, "formation_energy_eV_per_atom": -0.586, "structure_is_by_analogy": true}, {"formula": "MgTiIr2", "space_group": "Fm-3m", "share_of_atoms": 0.4, "formation_energy_eV_per_atom": -0.861, "structure_is_from": "the Materials Project"}], "energy_above_that_mixture_meV_per_atom": 54}, "notes_on_the_results": {"notes": ["No lower state came from starting with parallel or opposed spins."]}, "run_times": {"relaxation_and_ground_state": ["The learned potential PET-MAD, first guess at the structure, which DFT may not use (5 atoms): 12 s on 4 vCPUs (Intel Xeon).", "Our DFT code, r²SCAN single point, 9 runs: from 6 s (5 atoms, 392 k-points, light settings) to 22 s (10 atoms, 192 k-points, spin-polarised, light settings) on 4 vCPUs (AMD EPYC), summing to 1.7 min.", "Our DFT code, r²SCAN single point, 2 runs (10 atoms, spin-polarised, light settings): 8 s (196 k-points) and 11 s (240 k-points) on 16 vCPUs (AMD EPYC).", "Our DFT code, r²SCAN relaxation, 2 runs (5 atoms): 18 s (528 k-points, 5 steps) and 20 s (432 k-points, 6 steps) on 4 vCPUs (AMD EPYC).", "Our DFT code, r²SCAN relaxation (5 atoms, 1,040 k-points, 5 steps): 9 s on 16 vCPUs (AMD EPYC).", "Our DFT code, r²SCAN single point with band energies (5 atoms, 640 k-points, bands at 434 k-points): 15 s on 4 vCPUs (AMD EPYC).", "Our DFT code, r²SCAN single point with density of states (5 atoms, 196 k-points, 1,568-point k-mesh for the density of states): 12 s on 4 vCPUs (AMD EPYC).", "Our DFT code, r²SCAN+SOC single point with density of states (5 atoms, 196 k-points, 1,568-point k-mesh for the density of states): 15 s on 16 vCPUs (AMD EPYC).", "Together these used 23 vCPU-minutes."]}}